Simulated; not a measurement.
{"formula": "Zr5AuIn4", "space_group": "P4/mmm", "property": "electric field gradients and quadrupole couplings", "method": {"name": "r²SCAN", "program": "dft", "known_error": "These runs use's own PAW data, which differ from the ground state's."}, "notes": ["The gradients are for atoms at rest. Vzz is the tensor's principal value of largest size. A coupling is the size of eQVzz/h, for the isotope's tabulated quadrupole moment Q (Stone, IAEA, INDC(NDS)-0833, 2021). A site's number counts its element's sites in the structure's order.", "Spin–orbit coupling is left out, which can move the gradients at and beside Au and In. In our tests it moved some heavy elements' by next to nothing, and Bi's in Bi₂Se₃ by over half."], "structure": {"cell": {"a": 3.142, "c": 21.702}, "sites": [["Zr", "1a", 0, 0, 0], ["Zr", "2g", 0, 0, 0.205], ["Zr", "2g", 0, 0, 0.409], ["Au", "1d", 0.5, 0.5, 0.5], ["In", "2h", 0.5, 0.5, 0.1024], ["In", "2h", 0.5, 0.5, 0.307]], "relaxed_in": "r²SCAN", "starting_structure": "a calculated one from the Alexandria database"}, "values": {"sites": {"Zr1": {"Vzz_1e21_V_per_m2": 5.09, "asymmetry": 0.0, "isotope": "91Zr", "quadrupole_coupling_size_MHz": 21.7, "highest_NQR_line_MHz": 6.5}, "Zr2": {"Vzz_1e21_V_per_m2": 5.21, "asymmetry": 0.0, "isotope": "91Zr", "quadrupole_coupling_size_MHz": 22.2, "highest_NQR_line_MHz": 6.65}, "Zr3": {"Vzz_1e21_V_per_m2": 2.9, "asymmetry": 0.0, "isotope": "91Zr", "quadrupole_coupling_size_MHz": 12.3, "highest_NQR_line_MHz": 3.7}, "Au": {"Vzz_1e21_V_per_m2": -18.4, "asymmetry": 0.0, "Vzz_axis": "along c", "isotope": "197Au", "quadrupole_coupling_size_MHz": 244, "highest_NQR_line_MHz": 122}, "In1": {"Vzz_1e21_V_per_m2": -15.7, "asymmetry": 0.0, "isotope": "115In", "quadrupole_coupling_size_MHz": 293, "highest_NQR_line_MHz": 48.9}, "In2": {"Vzz_1e21_V_per_m2": -14.6, "asymmetry": 0.0, "isotope": "115In", "quadrupole_coupling_size_MHz": 273, "highest_NQR_line_MHz": 45.5}}}, "ground_state": {"method": "r²SCAN", "program": "dft", "energy_above_hull_meV_per_atom": 7, "magnetic_order": "none"}, "notes_on_the_results": {"notes": ["By Löwdin's projections in the DFT code, Au's d orbitals hold 9.53 electrons, and dxy + dx²−y² − (dxz + dyz)/2 − dz² is +0.05, with z along the axis of Vzz. These counts move charge from anions to cations, so they compare only between sites with like neighbours, and to about 0.03 electron. A positive imbalance makes Vzz more positive, but uneven p orbitals, which aren't counted, often outweigh it.", "The gradient at Au is less sure than the known error says. Those of linear gold(I) were 11 to 38% too small, and those of square-planar gold(III) up to 1.9 mm/s off, most of all where the measured one is near zero.", "At Zr1, Zr2, Zr3, In1 and In2, a coarser mesh of k-points may change the gradient by up to a quarter, or by 0.04 × 10²¹ V/m² where it is small."]}, "run_times": {"this_property": ["r²SCAN single point with electric field gradients (10 atoms, 2,028 k-points): 2.6 min on 4 vCPUs (Intel Xeon).", "r²SCAN single point with electric field gradients on a coarser k-mesh as a check (10 atoms, 800 k-points): 48 s on 4 vCPUs (Intel Xeon).", "r²SCAN single point (10 atoms, 484 k-points): 18 s on 4 vCPUs (AMD EPYC).", "Together these used 15 vCPU-minutes."]}}